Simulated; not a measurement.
{"material": "amorphous Mo₇₁Zr₂₉", "family": "amorphous metals", "design": {"base": "Mo", "second": "Zr", "second_percent": 29, "third": null, "third_percent": 0, "fourth": null, "fourth_percent": 0}, "nominal_atomic_percent": {"Mo": 71.0, "Zr": 29.0}, "method": "One cell of this glass, which learned potentials quenched from the melt and DFT then relaxed. One cell's values scatter about the glass's. So fast a quench leaves more disorder than a real glass has, and the composition may really crystallise or unmix. VASP then calculated the cells in r²SCAN at one k-point, without spin. A cell counts as relaxed if no force is over 0.15 eV/Å. For the moduli, our DFT code relaxed the atoms of this cell further, to a tolerance of 0.01 eV/Å, in r²SCAN at one k-point, at VASP's volume and with spin treated as in VASP. No atom moved by more than 0.03 Å. Our DFT code then relaxed the atoms again under each of six strains, at ±1%. A cell gives no moduli if an atom then moves by over 0.15 Å. One k-point is coarse for a metal, so a finer mesh could move the moduli either way. The moduli are Voigt's averages, an upper bound. Neighbours are counted within the mean of their solid-angle shells, and their means are over the atoms. The mean bond length averages each kind of bond's median. The formation energy is from the elements' crystals and molecules, whose runs had their own cutoff and k-meshes, with no correction.", "check_against_measurements": {"summary": "Against measurements on amorphous metals, this method's mean error, and its root-mean-square error in a change, were: density 3% high and 9% (31 cases); Young's modulus 9% low and 17% (58 cases, and 2 with no value). Over amorphous materials of all sorts, they were 1% high and 2% for 50 bond lengths, and 1% high and 13% for 53 coordination numbers. No formation energy or thermal conductivity was compared. Magnetisations were compared almost only for alloys rich in Fe, Co and Ni. The spins start parallel, so a dilute alloy can keep a moment here and really be no ferromagnet, as Co₄₅Y₅₅ did, with 0.12 T. Moduli for which DFT relaxed the atoms under strain, as here, weren't compared with measurements. In those that were, a learned potential proposed how the atoms shift, which relaxes them less fully, and so gives stiffer values. So this record's method is probably further below measured moduli, on average, than that comparison shows.", "properties": {"density": {"bar": "missed, with an error in a change of 9%, against a bar of 5.5% and 80% for predicting no change", "least_change_taken_as_resolved": "10%"}, "Young's modulus": {"bar": "unchecked", "least_change_taken_as_resolved": "22%"}}}, "atoms_in_the_cell": {"Mo": 71, "Zr": 29}, "density_g_per_cm3": 8.693, "youngs_modulus_gpa": 93.6, "mean_coordination": 12.8, "mean_bond_length_angstrom": 2.992, "formation_energy_ev_per_atom": 0.194, "bulk_modulus_gpa": 170.887, "shear_modulus_gpa": 33.222, "failures": [], "structure_from_the_learned_potential": {"cubic_cell_side_angstrom": 12.181, "positions_angstrom": {"Mo": [[5.366, 2.902, 2.155], [10.058, 9.402, 0.923], [6.546, 0.165, 6.088], [12.045, 2.411, 6.913], [6.162, 7.024, 1.148], [7.985, 8.511, 2.081], [6.618, 2.919, 11.504], [4.261, 5.384, 2.23], [10.102, 2.7, 5.19], [0.068, 2.678, 0.721], [2.512, 4.094, 3.4], [4.9, 4.419, 6.647], [0.4, 7.653, 0.63], [8.015, 1.779, 1.587], [1.804, 5.182, 0.825], [0.876, 7.579, 5.705], [11.899, 5.36, 11.417], [10.402, 0.557, 0.611], [7.912, 11.353, 0.74], [3.247, 4.198, 8.918], [10.4, 1.852, 2.768], [5.934, 9.621, 6.314], [2.804, 9.406, 11.406], [2.702, 9.749, 2.32], [2.977, 11.774, 0.032], [10.011, 3.943, 7.414], [8.759, 10.639, 6.063], [3.946, 11.294, 6.746], [5.01, 8.062, 3.482], [6.262, 8.437, 8.699], [0.922, 0.781, 11.221], [0.01, 0.129, 8.477], [8.542, 0.688, 4.57], [0.5, 9.625, 3.714], [1.938, 0.808, 6.549], [9.014, 5.153, 5.11], [7.072, 4.582, 1.342], [4.794, 6.231, 8.848], [3.875, 1.807, 10.53], [10.762, 10.348, 8.085], [11.818, 4.889, 2.068], [7.15, 10.336, 3.724], [5.115, 7.217, 6.253], [10.806, 9.09, 5.793], [3.435, 7.531, 0.858], [0.746, 9.926, 9.941], [2.172, 11.518, 4.471], [2.623, 11.693, 9.206], [3.495, 5.798, 4.865], [5.49, 0.823, 0.212], [5.795, 3.746, 9.107], [4.727, 10.855, 4.17], [1.685, 2.132, 8.812], [7.405, 2.831, 3.993], [2.474, 6.213, 7.225], [7.598, 10.882, 8.463], [1.631, 3.623, 10.895], [6.334, 0.356, 2.904], [8.238, 0.98, 10.97], [0.487, 4.683, 8.425], [9.45, 4.392, 2.804], [0.742, 0.174, 2.192], [2.378, 3.54, 6.367], [6.613, 1.116, 9.097], [7.217, 2.829, 6.611], [10.944, 8.305, 10.951], [10.401, 6.534, 6.58], [4.963, 7.948, 10.941], [3.179, 8.874, 5.178], [8.317, 3.303, 9.341], [3.612, 0.309, 2.445]], "Zr": [[4.328, 1.882, 4.734], [11.478, 12.09, 5.353], [5.325, 10.015, 1.171], [12.106, 7.604, 8.355], [9.443, 6.534, 0.658], [10.156, 11.248, 10.514], [0.303, 10.443, 0.585], [11.069, 2.442, 9.968], [1.774, 7.034, 3.097], [2.08, 6.75, 10.36], [4.429, 1.662, 7.718], [7.46, 5.683, 7.425], [7.158, 5.935, 10.644], [9.341, 0.931, 7.662], [2.821, 2.411, 1.038], [1.226, 10.155, 6.862], [0.009, 4.933, 5.152], [10.76, 7.396, 3.344], [9.974, 10.819, 3.095], [7.782, 9.02, 11.279], [5.302, 10.99, 10.236], [4.41, 4.868, 11.631], [9.568, 3.595, 0.058], [9.979, 5.656, 9.646], [3.475, 8.833, 8.408], [6.429, 5.43, 4.071], [8.953, 8.369, 8.265], [0.942, 2.126, 3.914], [8.01, 7.999, 5.064]]}}, "structure_relaxed_by_dft": {"cubic_cell_side_angstrom": 12.179, "positions_angstrom": {"Mo": [[5.409, 2.886, 2.196], [10.142, 9.403, 0.888], [6.554, 0.257, 6.185], [12.013, 2.409, 6.912], [6.137, 7.044, 1.148], [7.968, 8.543, 2.103], [6.614, 2.943, 11.572], [4.26, 5.339, 2.265], [9.986, 2.733, 5.237], [0.12, 2.677, 0.754], [2.415, 4.033, 3.236], [4.931, 4.406, 6.604], [0.339, 7.645, 0.721], [8.052, 1.736, 1.646], [1.787, 5.152, 0.801], [0.828, 7.526, 5.689], [11.857, 5.404, 11.48], [10.546, 0.621, 0.638], [7.954, 11.385, 0.74], [3.275, 4.226, 8.842], [10.38, 1.888, 2.829], [5.877, 9.639, 6.316], [2.812, 9.388, 11.323], [2.666, 9.716, 2.296], [3.017, 11.727, 0.009], [10.028, 4.042, 7.417], [8.759, 10.654, 6.182], [3.897, 11.275, 6.742], [4.996, 8.08, 3.464], [6.284, 8.441, 8.647], [0.995, 0.781, 11.171], [0.0, 0.149, 8.466], [8.487, 0.65, 4.618], [0.489, 9.61, 3.592], [1.936, 0.797, 6.498], [8.97, 5.227, 5.123], [7.08, 4.571, 1.339], [4.802, 6.256, 8.847], [3.911, 1.8, 10.49], [10.787, 10.344, 8.081], [11.731, 4.887, 2.061], [7.156, 10.292, 3.755], [5.079, 7.212, 6.209], [10.825, 9.082, 5.772], [3.391, 7.493, 0.878], [0.763, 9.913, 9.849], [2.169, 11.491, 4.396], [2.572, 11.667, 9.185], [3.476, 5.659, 4.858], [5.592, 0.751, 0.194], [5.85, 3.753, 9.126], [4.73, 10.83, 4.181], [1.731, 2.149, 8.775], [7.333, 2.833, 4.04], [2.423, 6.187, 7.222], [7.635, 10.86, 8.466], [1.665, 3.641, 10.86], [6.367, 0.321, 2.887], [8.296, 1.024, 11.003], [0.531, 4.702, 8.389], [9.403, 4.434, 2.827], [0.636, 0.133, 2.232], [2.366, 3.511, 6.263], [6.634, 1.16, 9.197], [7.185, 2.825, 6.643], [10.964, 8.331, 10.973], [10.411, 6.588, 6.594], [4.954, 7.944, 10.953], [3.17, 8.829, 5.11], [8.367, 3.282, 9.339], [3.661, 0.332, 2.413]], "Zr": [[4.307, 1.833, 4.69], [11.42, 12.094, 5.367], [5.282, 10.027, 1.143], [12.148, 7.613, 8.379], [9.414, 6.583, 0.708], [10.139, 11.259, 10.532], [0.35, 10.498, 0.476], [11.121, 2.501, 9.968], [1.767, 6.976, 3.118], [2.085, 6.754, 10.393], [4.463, 1.623, 7.729], [7.437, 5.715, 7.436], [7.165, 5.95, 10.67], [9.348, 0.947, 7.687], [2.93, 2.371, 0.921], [1.203, 10.114, 6.782], [12.15, 4.871, 5.107], [10.754, 7.396, 3.36], [9.894, 10.788, 3.131], [7.73, 9.034, 11.328], [5.256, 10.971, 10.118], [4.42, 4.902, 11.625], [9.581, 3.583, 0.107], [9.991, 5.672, 9.696], [3.446, 8.789, 8.351], [6.456, 5.488, 4.038], [9.008, 8.351, 8.382], [0.859, 2.099, 3.918], [7.982, 8.008, 5.181]]}}, "run_times": ["tight r²SCAN relaxation in our DFT code, 6 runs (100 atoms): 34 to 73 s each on 16 vCPUs (AMD EPYC, Intel Xeon).", "r²SCAN relaxations in our DFT code at a strain of each sign, 32 runs (100 atoms): 58 to 214 s each on 16 vCPUs (AMD EPYC, Intel Xeon)."]}